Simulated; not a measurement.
{"formula": "SmSI", "space_group": "R-3m", "property": "lattice thermal conductivity", "of": {"temperature_K": 300}, "method": {"name": "the phonons' Boltzmann equation with three-phonon, four-phonon and isotope scattering, and wave-like tunnelling between branches, on forces from r²SCAN+rVV10", "program": "Our DFT code, phono3py 4.13 and FourPhonon 1.3, with our own scripts for the force constants", "known_error": "In our test of r²SCAN+rVV10 near 300 K on 14 crystals of layers or chains, and none of molecules, it was typically a factor of 1.4 from the measured value, and mostly too high."}, "notes": ["The conductivity is a mean over directions, for the perfect lattice as it is at 0 K, whether or not that survives to this temperature.", "The force constants were fitted to the forces in 124 randomly displaced supercells, with Born charges found by perturbation theory in our DFT code with r²SCAN.", "Across weak bonds the value is the least sure: in three layered crystals, other random supercells moved it by 11 to 24%, and the ratio of the best direction to the worst by up to 37%.", "The strongest bonds set the cubic forces' share, which says little of a loosely held atom.", "The carriers' medians are weighted by the heat that each mode carries, and that of the free path needn't be the product of the other two. These medians follow whichever modes still carry the heat, so more scattering can raise them.", "The carriers' speed along a direction is only its part that way, and the figures that name no direction are of the mean.", "Branches are counted from the lowest at each wavevector.", "The phonons' mesh has 2,025 wavevectors, and a listed mode's share of the heat is that of all its equivalent wavevectors together. The modes nearest Γ also stand for the longer waves that the mesh misses, so their shares, and those of the lowest frequencies, depend on the mesh.", "Tunnelling between branches is in the conductivity, and is left out of the shares of the heat and of the medians.", "The grains' walls are taken to scatter every phonon. The values by axis within one grain have the bulk crystal's tunnelling.", "The 4f levels of Sm, which scatter phonons and hold heat in a real crystal, are left out.", "Wavevectors q are in the reciprocal axes of the conventional cell.", "Our tests of these vibrations against measurement had no crystal with a partly filled 4f shell in the core.", "The values leave out spin–orbit coupling.", "The remaining notes are on the crystal's structure and ground state.", "Sm is calculated as trivalent, with its 4f electrons held in the core, so their moment and levels are left out. Its PAW file is pslibrary's, regenerated with an added f projector that was set by agreement with VASP.", "Sm's empty 4f level may really lie below the conduction band, and narrow the gap.", "The gap in r²SCAN+rVV10 is usually too narrow, unless a real 4f level lies inside it.", "With spin–orbit coupling a gap in r²SCAN+rVV10 is usually too narrow, so it needn't be nearer the real one than the gap without.", "The ground state's values with spin–orbit coupling are our DFT code's without it, plus the changes that VASP finds in r²SCAN, since our DFT code can't add it with our PAW files that hold 4f electrons in the core."], "caution": "The crystal's structure or ground state is in some doubt; see the notes after the results.", "values": {"conductivity_W_per_m_K": 2.2, "conductivity_by_axis_W_per_m_K": {"a": 2.9, "b": 2.9, "c": 0.74}, "isotopically_pure_conductivity_W_per_m_K": 2.2, "conductivity_in_100_nm_grains_W_per_m_K": 1.6, "conductivity_by_axis_within_one_100_nm_grain_W_per_m_K": {"a": 2.3, "b": 2.3, "c": 0.4}, "frequency_below_which_heat_is_carried_in_100_nm_grains_cm-1": {"50%": 45, "90%": 107}, "percent_of_heat_by_the_lowest_three_branches_in_100_nm_grains": 71, "lattice_thermal_diffusivity_mm2_per_s": 1.8, "isochoric_heat_capacity_MJ_per_m3_K": 1.2, "heat_carriers": {"median_free_path_nm": 20, "median_speed_km_per_s": 1.5, "median_lifetime_ps": 12, "percent_of_heat_capacity_that_carries_half_the_heat": 3.1}, "heat_carriers_along_the_best_direction": {"median_speed_km_per_s": 1.3, "median_lifetime_ps": 12, "percent_of_heat_capacity_that_carries_half_the_heat": 2.3}, "heat_carriers_along_the_worst_direction": {"median_speed_km_per_s": 0.97, "median_lifetime_ps": 69, "percent_of_heat_capacity_that_carries_half_the_heat": 0.1}, "frequency_below_which_heat_is_carried_cm-1": {"50%": 36, "90%": 94}, "percent_of_heat_by_frequency_cm-1": {"0 to 20": 24, "20 to 40": 28, "40 to 60": 26, "60 to 80": 9, "80 to 100": 4, "100 to 120": 2, "120 to 140": 2, "140 to 160": 0, "over 160": 5}, "percent_of_heat_by_branch": {"1": 23, "2": 31, "3": 24, "4": 3, "5": 4, "6": 2, "7 to 18": 13}, "modes_that_carry_the_most_heat": [{"branch": 3, "at": "q = (0, 0, 1/3)", "equivalent_wavevectors": 2, "frequency_cm-1": 8, "speed_km_per_s": 2.2, "lifetime_ps": 380, "percent_of_heat": 2.2}, {"branch": 3, "at": "q = (1/15, 0, 0)", "equivalent_wavevectors": 6, "frequency_cm-1": 18, "speed_km_per_s": 3.2, "lifetime_ps": 34, "percent_of_heat": 2.1}, {"branch": 3, "at": "q = (0, 1/15, 1/3)", "equivalent_wavevectors": 6, "frequency_cm-1": 19, "speed_km_per_s": 3.0, "lifetime_ps": 45, "percent_of_heat": 2.0}, {"branch": 2, "at": "q = (1/15, 0, 0)", "equivalent_wavevectors": 6, "frequency_cm-1": 8, "speed_km_per_s": 1.5, "lifetime_ps": 97, "percent_of_heat": 1.4}, {"branch": 2, "at": "q = (1/15, 0, 1/3)", "equivalent_wavevectors": 6, "frequency_cm-1": 10, "speed_km_per_s": 1.5, "lifetime_ps": 130, "percent_of_heat": 1.4}, {"branch": 1, "at": "q = (1/15, 0, 0)", "equivalent_wavevectors": 6, "frequency_cm-1": 8, "speed_km_per_s": 1.5, "lifetime_ps": 84, "percent_of_heat": 1.2}, {"branch": 3, "at": "q = (1/15, 0, 1/3)", "equivalent_wavevectors": 6, "frequency_cm-1": 19, "speed_km_per_s": 3.0, "lifetime_ps": 25, "percent_of_heat": 1.1}, {"branch": 3, "at": "q = (1/15, 1/15, 1/3)", "equivalent_wavevectors": 12, "frequency_cm-1": 31, "speed_km_per_s": 2.8, "lifetime_ps": 18, "percent_of_heat": 1.1}], "heat_capacity_weighted_anharmonic_linewidth_percent_of_frequency": 1.8, "cubic_forces_at_classical_thermal_displacements_percent_of_harmonic": 18, "four_phonon_percent_of_heat_carrying_phonons_scattering": 8, "tunnelling_percent_of_conductivity": 3}, "structure": {"cell": {"a": 4.552, "c": 32.735}, "sites": [["Sm", "6c", 0, 0, 0.1119], ["S", "6c", 0, 0, 0.1982], ["I", "6c", 0, 0, 0.3842]], "relaxed_in": "r²SCAN+rVV10", "starting_structure": "a measured one from the Crystallography Open Database"}, "ground_state": {"method": "r²SCAN+rVV10", "program": "our DFT code", "energy_above_hull_meV_per_atom": 0, "magnetic_order_without_4f_moments": "none"}, "notes_on_the_results": {"notes": ["The conductivity would be 10% higher without four-phonon scattering, and 2% lower in the relaxation-time approximation.", "Our own correction for the longest sound waves, which phono3py's mesh samples poorly, gives 6% of the conductivity.", "Tunnelling isn't calculated again for the mean values without four-phonon scattering, with one isotope of each element and in grains, but is held at 0.06 W/(m K).", "By the fitted force constants, the lowest optical mode at Γ is 49 cm⁻¹, moving the atoms mostly perpendicular to c, with 66% of its kinetic energy on I and 30% on Sm; and the lowest mode of the waves that double the cell, at q = (0, 0, 3/2), is 14 cm⁻¹, moving the atoms mostly perpendicular to c, with 52% of its kinetic energy on Sm, 37% on I and 11% on S. Under 40 cm⁻¹ the fit can be off by tens of cm⁻¹, and can hide a weak instability.", "A separate calculation of its harmonic spectrum, by frozen waves, found no imaginary mode at its own wavevectors.", "The remaining notes are on the crystal's structure and ground state.", "The ground state's band edges weren't searched for again with spin–orbit coupling, so its gap with that may be too wide."]}, "run_times": {"this_property": ["Drawing of randomly displaced supercells: 1 s on 4 vCPUs (AMD EPYC).", "Our DFT code, r²SCAN+rVV10 single point, 126 runs: from 8 s (18 atoms, 6 k-points) to 34 s (30 atoms, 6 k-points) on 4 vCPUs (AMD EPYC), summing to 41 min.", "Our DFT code, r²SCAN+rVV10 single point, 2 runs (30 atoms, 8 k-points): 12 to 13 s each on 16 vCPUs (AMD EPYC).", "Our DFT code, r²SCAN DFPT permittivity and Born charges with their ground state (6 atoms, 50 k-points, 72-point k-mesh for the field's response in a reduced basis, 560-point k-mesh for the sum of the electric susceptibility): 2.6 min on 4 vCPUs (AMD EPYC).", "phono3py and FourPhonon, phonon Boltzmann transport with three-phonon scattering and randomly sampled four-phonon processes, after a fit of force constants to given forces (6 atoms, 2,025 three-phonon q-points): 3.1 min on 16 vCPUs (AMD EPYC).", "Together these used 3.8 vCPU-hours."]}}